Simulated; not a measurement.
{"series": "on α-cristobalite SiO₂(101) with 4.9 single silanols per nm²: first SbL₃ binds at O–H and loses L as HL; and in this step Sb(SiMe₃)₃ binds to the grafted group, whose L leaves with one SiMe₃", "what_changes": "the ligand L", "about": "These values are gathered from the members' own records, and the series may have further members that aren't given here. A pair of members is compared in the methods that have both. The methods disagree on it if two put it in opposite orders, each by more than any stated margin, and it's otherwise too close to tell if one is within that margin. Signs are counted likewise. A percentage is null where the mean size is within the margin. Agreement between methods doesn't show that they're right.", "quantities": [{"quantity": "the barrier from the lowest earlier minimum on the surface to the saddle, in eV", "methods_and_checks": ["Plane-wave PAW DFT on slabs in the DFT code, with no zero-point terms. A learned potential proposed the structures, r²SCAN+rVV10 converged them, and any other method is a single point on those. This sort of step hasn't been checked against measurements. Where 17 of our saddles' energies from the gas were set against experiments, mostly for small molecules on silicon and metals, r²SCAN+rVV10 was off by 0.38 eV on average (70% of their mean size), and too low in 16. On the same structures the error was 0.30 eV (55%) in rev-vdW-DF2, 0.28 eV (51%) in RPBE. RPBE has no dispersion term, so can put a state that dispersion binds, as it does a large adsorbed molecule, far too high. The methods' agreement is therefore also counted without it."], "members": [{"member": "Cl", "r²SCAN+rVV10": 0.92, "HSE06-D3(BJ)": 0.93, "rev-vdW-DF2": 0.83, "RPBE": 0.76, "ωB97M-V": 0.88}, {"member": "OEt", "note": "Its own record lists a doubt.", "r²SCAN+rVV10": 1.25, "HSE06-D3(BJ)": 1.36, "rev-vdW-DF2": 1.2, "RPBE": 1.52, "ωB97M-V": 1.41}], "agreement": {"margin": 0.03, "all methods but RPBE": {"on_each_member's_sign": {"agree": 2, "disagree": 0}, "on_each_pair's_order": {"agree": 1, "disagree": 0}}, "all methods": {"on_each_member's_sign": {"agree": 2, "disagree": 0}, "on_each_pair's_order": {"agree": 1, "disagree": 0}}, "HSE06-D3(BJ) against r²SCAN+rVV10": {"on_each_member's_sign": {"agree": 2, "disagree": 0}, "on_each_pair's_order": {"agree": 1, "disagree": 0}, "mean_difference": 0.06, "mean_absolute_difference_as_percent_of_the_mean_size": 5.5, "mean_absolute_difference_in_changes_between_members_as_percent_of_their_mean_size": 30.3}, "rev-vdW-DF2 against r²SCAN+rVV10": {"on_each_member's_sign": {"agree": 2, "disagree": 0}, "on_each_pair's_order": {"agree": 1, "disagree": 0}, "mean_difference": -0.07, "mean_absolute_difference_as_percent_of_the_mean_size": 6.5, "mean_absolute_difference_in_changes_between_members_as_percent_of_their_mean_size": 12.1}, "ωB97M-V against r²SCAN+rVV10": {"on_each_member's_sign": {"agree": 2, "disagree": 0}, "on_each_pair's_order": {"agree": 1, "disagree": 0}, "mean_difference": 0.06, "mean_absolute_difference_as_percent_of_the_mean_size": 9.2, "mean_absolute_difference_in_changes_between_members_as_percent_of_their_mean_size": 60.6}, "RPBE against r²SCAN+rVV10": {"on_each_member's_sign": {"agree": 2, "disagree": 0}, "on_each_pair's_order": {"agree": 1, "disagree": 0}, "mean_difference": 0.055, "mean_absolute_difference_as_percent_of_the_mean_size": 19.8, "mean_absolute_difference_in_changes_between_members_as_percent_of_their_mean_size": 130.3}}}, {"quantity": "the largest rise on the whole way from the reactants to the products, any desorption included, in eV", "methods_and_checks": ["Plane-wave PAW DFT on slabs in the DFT code, with no zero-point terms. A learned potential proposed the structures, r²SCAN+rVV10 converged them, and any other method is a single point on those. This sort of step hasn't been checked against measurements. Where 17 of our saddles' energies from the gas were set against experiments, mostly for small molecules on silicon and metals, r²SCAN+rVV10 was off by 0.38 eV on average (70% of their mean size), and too low in 16. On the same structures the error was 0.30 eV (55%) in rev-vdW-DF2, 0.28 eV (51%) in RPBE. RPBE has no dispersion term, so can put a state that dispersion binds, as it does a large adsorbed molecule, far too high. The methods' agreement is therefore also counted without it."], "members": [{"member": "Cl", "r²SCAN+rVV10": 0.92, "HSE06-D3(BJ)": 0.93, "rev-vdW-DF2": 0.83, "RPBE": 1.24, "ωB97M-V": 0.88}, {"member": "OEt", "note": "Its own record lists a doubt.", "r²SCAN+rVV10": 1.25, "HSE06-D3(BJ)": 1.36, "rev-vdW-DF2": 1.2, "RPBE": 2.19, "ωB97M-V": 1.41}], "agreement": {"margin": 0.03, "all methods but RPBE": {"on_each_member's_sign": {"agree": 2, "disagree": 0}, "on_each_pair's_order": {"agree": 1, "disagree": 0}}, "all methods": {"on_each_member's_sign": {"agree": 2, "disagree": 0}, "on_each_pair's_order": {"agree": 1, "disagree": 0}}, "HSE06-D3(BJ) against r²SCAN+rVV10": {"on_each_member's_sign": {"agree": 2, "disagree": 0}, "on_each_pair's_order": {"agree": 1, "disagree": 0}, "mean_difference": 0.06, "mean_absolute_difference_as_percent_of_the_mean_size": 5.5, "mean_absolute_difference_in_changes_between_members_as_percent_of_their_mean_size": 30.3}, "rev-vdW-DF2 against r²SCAN+rVV10": {"on_each_member's_sign": {"agree": 2, "disagree": 0}, "on_each_pair's_order": {"agree": 1, "disagree": 0}, "mean_difference": -0.07, "mean_absolute_difference_as_percent_of_the_mean_size": 6.5, "mean_absolute_difference_in_changes_between_members_as_percent_of_their_mean_size": 12.1}, "ωB97M-V against r²SCAN+rVV10": {"on_each_member's_sign": {"agree": 2, "disagree": 0}, "on_each_pair's_order": {"agree": 1, "disagree": 0}, "mean_difference": 0.06, "mean_absolute_difference_as_percent_of_the_mean_size": 9.2, "mean_absolute_difference_in_changes_between_members_as_percent_of_their_mean_size": 60.6}, "RPBE against r²SCAN+rVV10": {"on_each_member's_sign": {"agree": 2, "disagree": 0}, "on_each_pair's_order": {"agree": 1, "disagree": 0}, "mean_difference": 0.63, "mean_absolute_difference_as_percent_of_the_mean_size": 58.1, "mean_absolute_difference_in_changes_between_members_as_percent_of_their_mean_size": 187.9}}}, {"quantity": "the saddle's energy from the gas, in eV", "methods_and_checks": ["Plane-wave PAW DFT on slabs in the DFT code, with no zero-point terms. A learned potential proposed the structures, r²SCAN+rVV10 converged them, and any other method is a single point on those. This sort of step hasn't been checked against measurements. Where 17 of our saddles' energies from the gas were set against experiments, mostly for small molecules on silicon and metals, r²SCAN+rVV10 was off by 0.38 eV on average (70% of their mean size), and too low in 16. On the same structures the error was 0.30 eV (55%) in rev-vdW-DF2, 0.28 eV (51%) in RPBE. RPBE has no dispersion term, so can put a state that dispersion binds, as it does a large adsorbed molecule, far too high. The methods' agreement is therefore also counted without it."], "members": [{"member": "Cl", "r²SCAN+rVV10": -0.16, "HSE06-D3(BJ)": -0.39, "rev-vdW-DF2": -0.13, "RPBE": 1.24, "ωB97M-V": -0.14}, {"member": "OEt", "note": "Its own record lists a doubt.", "r²SCAN+rVV10": 0.36, "HSE06-D3(BJ)": 0.28, "rev-vdW-DF2": 0.42, "RPBE": 2.19, "ωB97M-V": 0.43}], "agreement": {"margin": 0.03, "all methods but RPBE": {"on_each_member's_sign": {"agree": 2, "disagree": 0}, "on_each_pair's_order": {"agree": 1, "disagree": 0}}, "all methods": {"on_each_member's_sign": {"agree": 1, "disagree": 1}, "on_each_pair's_order": {"agree": 1, "disagree": 0}}, "HSE06-D3(BJ) against r²SCAN+rVV10": {"on_each_member's_sign": {"agree": 2, "disagree": 0}, "on_each_pair's_order": {"agree": 1, "disagree": 0}, "mean_difference": -0.155, "mean_absolute_difference_as_percent_of_the_mean_size": 59.6, "mean_absolute_difference_in_changes_between_members_as_percent_of_their_mean_size": 28.8}, "rev-vdW-DF2 against r²SCAN+rVV10": {"on_each_member's_sign": {"agree": 2, "disagree": 0}, "on_each_pair's_order": {"agree": 1, "disagree": 0}, "mean_difference": 0.045, "mean_absolute_difference_as_percent_of_the_mean_size": 17.3, "mean_absolute_difference_in_changes_between_members_as_percent_of_their_mean_size": 5.8}, "ωB97M-V against r²SCAN+rVV10": {"on_each_member's_sign": {"agree": 2, "disagree": 0}, "on_each_pair's_order": {"agree": 1, "disagree": 0}, "mean_difference": 0.045, "mean_absolute_difference_as_percent_of_the_mean_size": 17.3, "mean_absolute_difference_in_changes_between_members_as_percent_of_their_mean_size": 9.6}, "RPBE against r²SCAN+rVV10": {"on_each_member's_sign": {"agree": 1, "disagree": 1}, "on_each_pair's_order": {"agree": 1, "disagree": 0}, "mean_difference": 1.61, "mean_absolute_difference_as_percent_of_the_mean_size": 621.2, "mean_absolute_difference_in_changes_between_members_as_percent_of_their_mean_size": 82.7}}}, {"quantity": "the adsorption energy, in eV", "methods_and_checks": ["Plane-wave PAW DFT on slabs in the DFT code, with no zero-point terms. A learned potential proposed the structures, r²SCAN+rVV10 converged them, and any other method is a single point on those. This sort of step hasn't been checked against measurements. Where 17 of our saddles' energies from the gas were set against experiments, mostly for small molecules on silicon and metals, r²SCAN+rVV10 was off by 0.38 eV on average (70% of their mean size), and too low in 16. On the same structures the error was 0.30 eV (55%) in rev-vdW-DF2, 0.28 eV (51%) in RPBE. RPBE has no dispersion term, so can put a state that dispersion binds, as it does a large adsorbed molecule, far too high. The methods' agreement is therefore also counted without it."], "members": [{"member": "Cl", "r²SCAN+rVV10": -1.08, "HSE06-D3(BJ)": -1.32, "rev-vdW-DF2": -0.96, "RPBE": 0.48, "ωB97M-V": -1.02}, {"member": "OEt", "note": "Its own record lists a doubt.", "r²SCAN+rVV10": -0.89, "HSE06-D3(BJ)": -1.08, "rev-vdW-DF2": -0.78, "RPBE": 0.67, "ωB97M-V": -0.98}], "agreement": {"margin": 0.03, "all methods but RPBE": {"on_each_member's_sign": {"agree": 2, "disagree": 0}, "on_each_pair's_order": {"agree": 1, "disagree": 0}}, "all methods": {"on_each_member's_sign": {"agree": 0, "disagree": 2}, "on_each_pair's_order": {"agree": 1, "disagree": 0}}, "HSE06-D3(BJ) against r²SCAN+rVV10": {"on_each_member's_sign": {"agree": 2, "disagree": 0}, "on_each_pair's_order": {"agree": 1, "disagree": 0}, "mean_difference": -0.215, "mean_absolute_difference_as_percent_of_the_mean_size": 21.8, "mean_absolute_difference_in_changes_between_members_as_percent_of_their_mean_size": 26.3}, "rev-vdW-DF2 against r²SCAN+rVV10": {"on_each_member's_sign": {"agree": 2, "disagree": 0}, "on_each_pair's_order": {"agree": 1, "disagree": 0}, "mean_difference": 0.115, "mean_absolute_difference_as_percent_of_the_mean_size": 11.7, "mean_absolute_difference_in_changes_between_members_as_percent_of_their_mean_size": 5.3}, "ωB97M-V against r²SCAN+rVV10": {"on_each_member's_sign": {"agree": 2, "disagree": 0}, "on_each_pair's_order": {"agree": 1, "disagree": 0}, "mean_difference": -0.015, "mean_absolute_difference_as_percent_of_the_mean_size": 7.6, "mean_absolute_difference_in_changes_between_members_as_percent_of_their_mean_size": 78.9}, "RPBE against r²SCAN+rVV10": {"on_each_member's_sign": {"agree": 0, "disagree": 2}, "on_each_pair's_order": {"agree": 1, "disagree": 0}, "mean_difference": 1.56, "mean_absolute_difference_as_percent_of_the_mean_size": 158.4, "mean_absolute_difference_in_changes_between_members_as_percent_of_their_mean_size": 0.0}}}, {"quantity": "the reaction energy, in eV", "methods_and_checks": ["Plane-wave PAW DFT on slabs in the DFT code, with no zero-point terms. A learned potential proposed the structures, r²SCAN+rVV10 converged them, and any other method is a single point on those. This sort of step hasn't been checked against measurements. Where 17 of our saddles' energies from the gas were set against experiments, mostly for small molecules on silicon and metals, r²SCAN+rVV10 was off by 0.38 eV on average (70% of their mean size), and too low in 16. On the same structures the error was 0.30 eV (55%) in rev-vdW-DF2, 0.28 eV (51%) in RPBE. RPBE has no dispersion term, so can put a state that dispersion binds, as it does a large adsorbed molecule, far too high. The methods' agreement is therefore also counted without it."], "members": [{"member": "Cl", "r²SCAN+rVV10": -1.01, "HSE06-D3(BJ)": -1.15, "rev-vdW-DF2": -0.92, "RPBE": -0.42, "ωB97M-V": -1.05}, {"member": "OEt", "note": "Its own record lists a doubt.", "r²SCAN+rVV10": -1.07, "HSE06-D3(BJ)": -1.2, "rev-vdW-DF2": -1.0, "RPBE": -0.7, "ωB97M-V": -1.1}], "agreement": {"margin": 0.03, "all methods but RPBE": {"on_each_member's_sign": {"agree": 2, "disagree": 0}, "on_each_pair's_order": {"agree": 1, "disagree": 0}}, "all methods": {"on_each_member's_sign": {"agree": 2, "disagree": 0}, "on_each_pair's_order": {"agree": 1, "disagree": 0}}, "HSE06-D3(BJ) against r²SCAN+rVV10": {"on_each_member's_sign": {"agree": 2, "disagree": 0}, "on_each_pair's_order": {"agree": 1, "disagree": 0}, "mean_difference": -0.135, "mean_absolute_difference_as_percent_of_the_mean_size": 13.0, "mean_absolute_difference_in_changes_between_members_as_percent_of_their_mean_size": 16.7}, "rev-vdW-DF2 against r²SCAN+rVV10": {"on_each_member's_sign": {"agree": 2, "disagree": 0}, "on_each_pair's_order": {"agree": 1, "disagree": 0}, "mean_difference": 0.08, "mean_absolute_difference_as_percent_of_the_mean_size": 7.7, "mean_absolute_difference_in_changes_between_members_as_percent_of_their_mean_size": 33.3}, "ωB97M-V against r²SCAN+rVV10": {"on_each_member's_sign": {"agree": 2, "disagree": 0}, "on_each_pair's_order": {"agree": 1, "disagree": 0}, "mean_difference": -0.035, "mean_absolute_difference_as_percent_of_the_mean_size": 3.4, "mean_absolute_difference_in_changes_between_members_as_percent_of_their_mean_size": 16.7}, "RPBE against r²SCAN+rVV10": {"on_each_member's_sign": {"agree": 2, "disagree": 0}, "on_each_pair's_order": {"agree": 1, "disagree": 0}, "mean_difference": 0.48, "mean_absolute_difference_as_percent_of_the_mean_size": 46.2, "mean_absolute_difference_in_changes_between_members_as_percent_of_their_mean_size": 366.7}}}]}